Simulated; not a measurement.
{"formula": "Zn2P2S6", "space_group": "C2/m", "property": "relaxed structure and ground state", "method": {"name": "PBE", "program": "VASP 6.6.1", "in_general": "The crystal is relaxed with density functional theory in VASP, a plane-wave PAW code, using PBE, a GGA functional, with spin. DFT starts from a learned potential's guess (PET-MAD or PET-OMat) where that lies near the starting structure, and from the starting structure too where the guess goes far. A few collinear magnetic orders are tried wherever a moment survives, and the relaxation keeps the starting symmetry unless such an order lowers it. All this is at 0 K, for perfectly ordered crystals, without zero-point energy, spin–orbit coupling, a Hubbard U or long-range dispersion forces. VASP gives the energies, forces and stresses, and our own optimiser moves the atoms and the cell, with the stress corrected for the finite cutoff."}, "notes": ["Its formula, as written here, counts as 2 formula units."], "values": {"volume_Å3_per_atom": 23.46, "density_g_per_cm3": 2.73, "formation_energy_eV_per_atom": -0.414, "band_gap_eV": 1.98, "least_direct_gap_eV": 2.41, "magnetic_order": "none"}, "structure": {"cell": {"a": 6.012, "b": 10.415, "c": 7.762, "beta": 105.15}, "sites": [["Zn", "4g", 0, 0.1668, 0], ["P", "4i", 0.4499, 0, 0.8525], ["S", "4i", 0.2434, 0, 0.2156], ["S", "8j", 0.2378, 0.3352, 0.2155]], "relaxed_in": "PBE", "starting_structure": "a calculated one from the Materials Project", "before_relaxation": {"space_group": "C2/m", "cell": {"a": 6.011, "b": 10.41, "c": 7.493, "beta": 105.37}, "sites": [["Zn", "4g", 0, 0.167, 0], ["P", "4i", 0.4493, 0, 0.847], ["S", "4i", 0.245, 0, 0.2236], ["S", "8j", 0.2384, 0.3355, 0.2238]]}}, "notes_on_the_results": {"notes": ["Relaxed Zn₂P₂S₆ (its formula unit is taken as ZnPS₃): space group C2/m, 10 atoms in the primitive cell, 23.46 Å³ per atom, 2.73 g/cm³", "Neighbours: Zn has 6 S at 2.58 Å [ZnS₆ octahedron, angles 85 to 96°]. P has 3 S at 2.05 Å and 1 P at 2.21 Å. S1 has 1 P at 2.05 Å and 2 Zn at 2.58 Å. S2 has 1 P at 2.05 Å and 2 Zn at 2.58 Å. The shortest Zn–Zn distance is 3.47 Å.", "The strongest bonds, judged by their lengths, form layers, and the shortest contact between those is S–S at 4.68 Å.", "Formation energy: −0.414 eV per atom, from hcp Zn (space group P6_3/mmc), black P (space group Cmce; measured enthalpies usually start from red P or else from white P, which lies higher) and orthorhombic S₈ (space group Fddd).", "Magnetism: no moments survive from a start with parallel spins.", "Band gap (PBE): 1.98 eV, indirect, from a point near k = (0.34, 1, −0.42) to Γ. The least direct gap is 2.41 eV, at Γ. Here k is in the reciprocal axes of the conventional cell."]}, "run_times": {"this_calculation": ["VASP, PBE single point (10 atoms, 3×3×3 k-mesh, spin-polarised, light settings): 18 s on 16 vCPUs (AMD EPYC).", "The learned potential PET-OMat, finite-difference Hessian to precondition DFT's relaxation, 3 runs (10 atoms): 8 s each on 4 vCPUs (AMD EPYC), summing to 24 s.", "VASP, PBE relaxation, 3 runs (10 atoms): from 52 s (3×3×3 k-mesh, 3 steps) to 2.5 min (80 k-points, 4 steps) on 16 vCPUs, summing to 5.2 min.", "VASP, PBE single point with band energies (10 atoms, 45 k-points, bands at 179 k-points): 1.8 min on 16 vCPUs (Intel Xeon).", "Together these used 2.0 vCPU-hours."]}}